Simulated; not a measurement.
{"formula": "Mg3RhAg2", "space_group": "P4/mmm", "property": "optical response and colour of a metal", "method": {"name": "r²SCAN", "program": "dft", "known_error": "In our tests on 21 metals, its reflectance near 633 nm missed the measured one by 4 percentage points in the median, but by 19 to 28 in copper, TiN and AuAl₂, and in an earlier test by 38 in VN."}, "notes": ["The spectrum is that of independent particles, without local fields or spin–orbit coupling. The free electrons' damping isn't calculated, but taken as 0.1 eV. The transitions between bands are smeared by 0.1 eV, and their lifetimes, which would smooth peaks and dips, are left out.", "A reflectance is a flat surface's at normal incidence, and the colour is that of its mirror reflection in daylight. They and ε are means over polarisations. The film is free-standing and has that mean ε, and the sunlight is AM1.5G. The sphere is far smaller than the wavelength, and a value for a range is a mean over photon energy. The dip is the lowest clear local minimum from 390 to 750 nm, and its place is only rough.", "r²SCAN puts the filled d bands of Ag too high, so any transitions from them begin too low, in a true metal by some tenths of an eV.", "The lowest plasmon is taken as the first energy at which ε₁ rises through zero with an ε₂ under 2, or under 5 if that zero is sharp."], "values": {"unscreened_plasma_energy_of_free_electrons_eV": 6.35, "least_unscreened_plasma_energy_over_polarisations_eV": 6.22, "polarisation_of_plasmon_and_onset": "none, as they are those of the mean ε", "lowest_plasmon_eV": null, "interband_onset_eV": null, "reflectance_percent": {"450 nm": 59, "550 nm": 71, "633 nm": 76, "650 nm": 77}, "permittivity_at_633_nm": {"ε1": -15, "ε2": 11}, "dip_in_reflectance": {"wavelength_nm": 460, "reflectance_percent": 58}, "interband_ε2": {"0.5 eV": 90, "0.75 eV": 57, "1 eV": 26, "1.25 eV": 25, "1.5 eV": 17, "2 eV": 9.8, "3 eV": 7.9, "5 eV": 3.1}, "plasmonic_quality_−ε1/ε2_at_633_nm": 1.4, "colour_CIELAB": {"L*": 87, "a*": 1, "b*": 9, "C*": 9}, "sunlight_absorbed_by_an_opaque_piece_percent": 24, "daylight_through_a_10_nm_film_percent": 36, "width_of_hyperbolic_range_eV": 0.0, "absorption_of_a_small_sphere_in_water_um2_per_um3": {"400 to 700 nm": 22, "700 to 1350 nm": 3.0}, "mean_interband_ε2_from_800_to_2500_nm": 40}, "structure": {"cell": {"a": 3.173, "c": 10.07}, "sites": [["Mg", "1a", 0, 0, 0], ["Mg", "2g", 0, 0, 0.3551], ["Rh", "1d", 0.5, 0.5, 0.5], ["Ag", "2h", 0.5, 0.5, 0.1786]], "relaxed_in": "r²SCAN", "starting_structure": "a calculated one from the Alexandria database"}, "ground_state": {"method": "r²SCAN", "program": "dft", "energy_above_hull_meV_per_atom": 1, "magnetic_order": "none"}, "notes_on_the_results": {"notes": ["The free electrons' plasma energy is 6.35 eV (6.2 across c and 6.6 along c). The mean ε₁ first rises through zero at 7.61 eV, but with an ε₂ of 2.0 that is too damped to count as a plasmon. With such a loss a zero counts only if its width is under a fifth of its energy, and this one's width is more than that energy. The mean ε has no plasmon up to 23 eV. By axis, the lowest plasmons are: none under 8 eV (a zero at 7.46 eV is too damped) across c and 7.77 eV along c.", "The mean ε₂ of the transitions between bands is already over 1 at 0.3 eV, the lowest energy that is looked at, so no onset is given.", "At 633 nm, depending on the polarisation, it reflects 72% across c and 82% along c, a contrast of 9 points by the unrounded values.", "Between 0.5 and 5 eV, a small sphere of it in water absorbs with its most prominent peak at 4.83 eV, where its cross-section for each volume is 134 μm² per μm³ and ε is −2.7 + 2.9i for the polarisation that absorbs most. The sphere's plasmon needs ε₁ near −3.5 and a small ε₂.", "From 7.47 eV to 7.76 eV, ε₁ is negative for one polarisation and positive for another. But to count as hyperbolic it has to be larger in size than ε₂ in both, and no such range is 0.05 eV wide. Within that stretch it comes nearest at 7.68 eV, where ε is 0.09 + 2.2i across c and −0.08 + 1.7i along c."]}, "run_times": {"this_property": ["r²SCAN single point with independent-particle optics (6 atoms, 588 k-points, 36 empty bands, k·p interpolation between the k-points): 13 min on 4 vCPUs (AMD EPYC)."]}}